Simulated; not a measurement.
{"formula": "Ba2MgTeO6", "space_group": "Fm-3m", "property": "large polarons", "method": {"name": "r²SCAN, by Fröhlich's model and Feynman's solution of it, from the band masses, the Born charges and the vibrations at Γ", "program": "dft", "known_error": "In our tests on six simple semiconductors and halides, the electrons' coupling lay within 20% of the value that follows from measurements in five (listed by Devreese, arXiv:cond-mat/0004497) and was half of it in CuCl (whose measured phonon we took from memory), and holes, edges of d or f bands and compounds of Pb, Bi or Po weren't tested."}, "notes": ["Spin–orbit coupling is left out. Where the edge is made of the p, d or f levels of Te, it can change a mass severalfold, and the other values change with the mass.", "Masses are in electron masses, at the polar phonons' energy from each band edge, and α is the Fröhlich coupling. The model leaves out short-range forces, which can trap a carrier whatever its α.", "The remaining notes are on the crystal's structure and ground state.", "The gap in r²SCAN is typically 20 to 30% too narrow, by our tests."], "caution": "Some of these results are doubtful; see the notes after them.", "structure": {"cell": {"a": 8.138}, "sites": [["Ba", "8c", 0.25, 0.25, 0.25], ["Mg", "4a", 0, 0, 0], ["Te", "4b", 0.5, 0.5, 0.5], ["O", "24e", 0.2617, 0, 0]], "relaxed_in": "r²SCAN", "starting_structure": "a calculated one from the Materials Cloud three-dimensional crystals database, as copied in the data set Massive Atomic Diversity"}, "values": {"electron_frohlich_coupling": 1.85, "electron_polaron_binding_meV": 114, "electron_polaron_mass_m_e": 0.53, "hole_frohlich_coupling": 4.24, "hole_polaron_binding_meV": 271, "hole_polaron_mass_m_e": 6.1, "mean_longitudinal_polar_phonon_meV": 60}, "ground_state": {"method": "r²SCAN", "program": "dft", "energy_above_hull_meV_per_atom": 0, "magnetic_order": "none"}, "notes_on_the_results": {"notes": ["ε∞ is 3.75 and ε₀ is 14.3, and 1/ε∞ − 1/ε₀, as a mean over directions, is 0.197. The longitudinal polar modes that screen most lie between 41 and 87 meV.", "Electrons, at Γ: the conductivity mass is 0.37, and α uses ⟨√m⟩² = 0.37. Summed over the polar modes, α is 1.85, and with a mean phonon of 60 meV the length √(ħ/2mω) is 13.0 Å. The polaron is bound by 114 meV, and its mass is 0.53.", "Holes, at Γ: the conductivity mass is 2.0, and α uses ⟨√m⟩² = 2.0, over 3 bands. Summed over the polar modes, α is 4.24, and with a mean phonon of 60 meV the length √(ħ/2mω) is 5.7 Å. The polaron is bound by 271 meV, and its mass is 6.1. The bands' mixing, which is left out, would make the polaron heavier. By direction and band, the masses run from about 0.91 to 16 or more, so one mass stands for them only roughly. So heavy a carrier, with so short a length, may really be a small polaron, which this model doesn't describe."]}, "run_times": {"this_property": ["r²SCAN DFPT Γ-point phonons, permittivity and Born charges with their ground state (10 atoms, 5×5×5 k-mesh, 6×6×6 k-mesh for the field's response in a reduced basis): 2.0 min on 16 vCPUs (AMD EPYC).", "r²SCAN single point with band energies (10 atoms, 4×4×4 k-mesh, bands at 49 k-points): 4 s on 4 vCPUs (AMD EPYC).", "Together these used 33 vCPU-minutes."]}}